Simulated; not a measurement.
{"formula": "MnVTe4", "space_group": "P2/m", "property": "magnetic ground state among collinear orders", "method": {"name": "r²SCAN+rVV10", "program": "dft", "known_error": "On metals of V to Ni other than oxides and halides in our tests, it told rightly whether a magnet has a net moment or is an antiferromagnet in 82 of 96, made strong magnets' net moments 14% too large on average, and gave moments to 13 of 22 that have no magnetic order. Its competing phases and elements may have used any of our builds. Put on one zero, their energies agreed within 0.13 meV per atom in nine of ten, but about one magnetic run in fifty ended in another state."}, "notes": ["The moments are spins alone, and a site's is that within a sphere whose radius is about 0.4 of its atom's shortest bond.", "A label such as Te1 counts that element's sites, in the structure's order.", "The values with spin–orbit coupling rest on a further run, with no atom moved and the spins started along c. All the others leave it out.", "The polarisation is averaged over about 0.1 eV.", "Moments that are too large can reverse the polarisation's sign, as they do in iron.", "In our tests, without rVV10, r²SCAN made most magnetic metals' net moments too large, a few by over half. A weak moment can be several times too large, and even a large one may not be real."], "caution": "Some of these results are doubtful; see the notes after them.", "structure": {"cell": {"a": 6.665, "b": 3.697, "c": 6.858, "beta": 108.27}, "sites": [["Mn", "1a", 0, 0, 0], ["V", "1e", 0.5, 0.5, 0], ["Te", "2m", 0.2489, 0, 0.7514], ["Te", "2n", 0.2466, 0.5, 0.2458]], "relaxed_in": "r²SCAN+rVV10", "starting_structure": "a calculated one from the Alexandria database"}, "values": {"magnetic_order": "ferromagnetic", "kind_of_order_is_decided_in_this_method": true, "net_moment_μB_per_formula_unit": 4.58, "magnetisation_T": 0.33, "site_moments_μB": {"Mn": 3.56, "V": 1.74, "Te1": -0.18, "Te2": -0.16}, "spin_polarisation_at_fermi_level_percent": 42, "with_spin_orbit": {"sizes_of_spin_moments_μB": {"Mn": 3.58, "V": 1.76, "Te": 0.16}, "net_spin_moment_μB_per_formula_unit": 4.68}, "without_it_on_the_same_k_points": {"sizes_of_spin_moments_μB": {"Mn": 3.57, "V": 1.74, "Te": 0.17}, "net_spin_moment_μB_per_formula_unit": 4.59}, "list_of_orders": [{"order": "parallel spins", "energy_meV_per_magnetic_atom": 0}, {"order": "spins opposed in none of the Mn–Mn pairs at 3.71 Å, none of the V–V pairs at 3.71 Å, none of the Mn–V pairs at 3.81 Å and all of the Mn–Mn pairs at 6.86 Å", "energy_meV_per_magnetic_atom": 10.2}, {"order": "spins opposed in half of the Mn–Mn pairs at 3.71 Å, half of the V–V pairs at 3.71 Å, 1/4 of the Mn–V pairs at 3.81 Å and half of the Mn–Mn pairs at 6.86 Å", "energy_meV_per_magnetic_atom": 67}, {"order": "spins opposed in all of the Mn–Mn pairs at 3.71 Å, none of the V–V pairs at 3.71 Å, half of the Mn–V pairs at 3.81 Å and none of the Mn–Mn pairs at 6.86 Å", "energy_meV_per_magnetic_atom": 79}, {"order": "Mn opposed to V (spins opposed in none of the Mn–Mn pairs at 3.71 Å, none of the V–V pairs at 3.71 Å, all of the Mn–V pairs at 3.81 Å and none of the Mn–Mn pairs at 6.86 Å)", "energy_meV_per_magnetic_atom": 112}]}, "ground_state": {"method": "r²SCAN+rVV10", "program": "dft", "energy_above_hull_meV_per_atom": 49}, "notes_on_the_results": {"notes": ["By their coarse meshes of k-points, the list's energies can be several meV off.", "This is the lowest state found from 12 collinear starts. The list's distances and energies, per Mn or V atom, are from rougher runs with fewer k-points, on the structure relaxed from parallel spins. With the two compared states relaxed and with the full k-points, the best other state lies 9.0 meV per Mn or V atom higher. The list leaves out further states, from +76 up."]}}